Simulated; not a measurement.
{"formula": "GaAlN2", "space_group": "P3m1", "property": "point defect", "of": {"defect": "interstitial N"}, "method": {"name": "r²SCAN supercell at one k-point, searched from several starting structures in PBEsol, corrected for its size, and set against HSE06's band edges", "program": "VASP 6.6.1, with our DFT code for the band edges and the permittivity, and pydefect 0.10.1 for the correction", "known_error": "This sort of defect wasn't checked systematically, but donors' levels deeper than 0.1 eV were 0.4 eV from measured ones on average, and anion vacancies' 0.6 eV, and localised holes were up to 0.8 eV too deep; formation energies were 0.5 eV off for Schottky and Frenkel pairs, nearly all in halides, and a like calculation of neutral oxygen vacancies was 0.8 eV off."}, "notes": ["Charges from +3 to −3 were calculated, in a supercell of 64 atoms whose images lie 9.8 Å apart. There, at one mean-value k-point, away from Γ, VASP relaxed 24 defect structures with PBEsol, and then, with r²SCAN, the best at each charge that the defect held. A relaxation stops, often at its first step in the second functional, once it is predicted to gain under 4 meV more in the first or 8 meV in the second, and that gain is counted. One that runs out of steps may have up to 50 meV left. The size correction (after Kumagai and Oba) uses a static permittivity of 8.6 to 9.7 by axis.", "N₂ is taken as no richer than at 1000 K and 1 bar, and all else is at 0 K.", "The remaining notes are on the crystal's structure and ground state.", "The gap in r²SCAN is typically 20 to 30% too narrow, by our tests."], "caution": "Some of these results are doubtful; see the notes after them.", "structure": {"cell": {"a": 3.143, "c": 5.093}, "sites": [["Ga", "1a", 0, 0, 0], ["Al", "1b", "1/3", "2/3", 0.498], ["N", "1a", 0, 0, 0.3851], ["N", "1b", "1/3", "2/3", 0.8698]], "relaxed_in": "r²SCAN", "starting_structure": "a calculated one from the Materials Project"}, "values": {"host_band_gap_eV": 4.21, "stable_charges": [2, 1, 0, -1], "transition_levels": [{"charges": "+2/+1", "above_valence_band_eV": 0.3, "below_conduction_band_eV": 3.92}, {"charges": "+1/0", "above_valence_band_eV": null, "below_conduction_band_eV": null}, {"charges": "0/-1", "above_valence_band_eV": 2.62, "below_conduction_band_eV": 1.59, "kind": "hole localised at the defect"}], "formation_energy_with_fermi_level_at_valence_band_top_eV": {"+3": 3.66, "+2": 3.33, "+1": 3.62, "0": 5.58, "-1": 8.21}, "formation_energy_with_fermi_level_in_mid_gap_eV": 5.58, "growth_for_these_energies": {"favours_the_defect": "most", "chemical_potentials_from_elements_at_0_K_eV": {"N": -1.03}, "in_equilibrium_with": ["the phases into which the crystal would decompose, in its place", "N₂ gas at 1000 K and 1 bar"]}, "opposite_growth": {"chemical_potentials_from_elements_at_0_K_eV": {"N": -1.31}, "in_equilibrium_with": ["the phases into which the crystal would decompose, in its place", "elemental Ga", "solid AlN from the Materials Project"], "adds_to_formation_energy_eV": 0.28}, "unpaired_electrons": {"+2": 1, "+1": 2, "0": 1, "-1": 0}, "capture_of_a_carrier": {"charge_before": 0, "captures": "electron", "zero_phonon_line_eV": 1.59, "relaxation_energy_eV": 0.82, "mean_phonon_energy_meV": 93, "huang_rhys_factor": 8.8, "classical_barrier_to_nonradiative_capture_eV": 0.18, "emission_peak_if_radiative_eV": 0.77, "emission_width_at_300_K_eV": 0.67}}, "ground_state": {"method": "r²SCAN", "program": "our DFT code", "energy_above_hull_meV_per_atom": 8, "magnetic_order": "none"}, "notes_on_the_results": {"notes": ["Aligned by the mean electrostatic potential, HSE06's valence-band top lies 0.61 eV below r²SCAN's, and its conduction-band bottom 0.21 eV above r²SCAN's, whose gap is 3.39 eV with the supercell's settings. Unless it is said below, a deep level stays put while those edges move, so its depth changes by that edge's shift.", "The level (+1/0) isn't settled, since if the localised hole comes out too deep, it comes out too near the valence band. The crossing (+1/−1) doesn't depend on that, and lies 2.29 eV above the valence-band top. At the level (0/−1) the hole is localised on a pair of N that were 1.55 Å apart. Its energy is taken from the orbital that it empties, in the distorted cell with that orbital filled, since r²SCAN would spread it out, and moves with the valence-band top from r²SCAN to HSE06.", "At a charge of −1, it has 1 N at 1.55 Å and 2 Al at 1.77 to 1.89 Å, and one N atom has moved 0.8 Å away from it. At a charge of +1, with two unpaired electrons and 80% of the atoms' spin on two N, it has 1 N at 1.30 Å. At a charge of +2, with one unpaired electron and 59% of the atoms' spin on one N, it has 1 N at 1.21 Å. At a charge of 0 the defect has the localised hole. It is shared by two N, which close from 1.55 to 1.41 Å and hold 38% and 34% of its orbital.", "These energies put the crystal 8 meV per atom above its competing phases of other formulas, which is within the functional's error, so it is taken as level with them, which narrows the chemical potentials' range or fixes them. From its element at 0 K, whatever else that would form, it costs 1.03 eV less.", "At a charge of 0 the defect can capture an electron from the conduction-band bottom, which frees 1.59 eV. The atoms then move, by 1.3 amu^½ Å in mass-weighted distance, and give 0.82 eV to phonons, so the emission peaks at 0.77 eV. Of that relaxation, 0.22 eV is the correction for the cell's size, mostly for the ions' polarisation beyond it. The motion and its forces are only those within the cell. By the forces that set off that motion, the phonons' mean energy is 93 meV, and so the Huang–Rhys factor is 8.8. That makes the band 0.65 eV wide at half its height in the cold, and 0.67 eV at 300 K. The two states' parabolas cross 0.18 eV up, which is the classical barrier to capture without light. Any error in HSE06's gap passes into these energies. Stiff modes rule the phonons' mean energy, so the Huang–Rhys factor is a lower bound. In our tests in GaN, this method's emission peaks were 0.15 to 0.9 eV too low.", "That near the valence-band top, and at so high a charge, (+2/+1) may not lie in the gap at all, given the error of the correction for the cell's size.", "These numbers aren't settled, and are only for information. Counted from the valence-band top, the runs put the level (+1/0) at 1.96 eV.", "With the Fermi level at the valence-band top, the formation energy is 13.95 eV at a charge of −2 and 17.84 eV at −3. By these runs those charges are never stable, and in a larger cell the defect may not keep them.", "At a charge of +3, where it isn't stable, the last carriers may be the band's own, which only so small a cell holds near the defect. The size correction reaches 2.3 eV, so the energy at a charge of +3 is less sure. The level (+2/+1) lies inside r²SCAN's own valence band, and would leave the gap if it moved with that edge to HSE06's. Each charge's spin was chosen in PBEsol, at a k-point that splits degenerate levels, so a higher one may be the true one. Only its likeliest places were calculated, so a lower one may have been missed. Only the nearest neighbours are listed, so longer bonds may be left out. HSE06 often makes so wide a gap too narrow, by a few tenths of an eV or, in the widest, by over 2 eV, so levels may lie further from one edge or both than is given, and one just inside the true gap may be missed. The edges' error also passes into the formation energies of charged states, and of those with a shallow or localised carrier."]}, "run_times": {"this_property": ["Our DFT code, r²SCAN single point (4 atoms, 243 k-points): 3 s on 4 vCPUs (AMD EPYC 9R45).", "Our DFT code, HSE06 single point (4 atoms, 144 k-points): 5 s on 16 vCPUs (AMD EPYC).", "Our DFT code, r²SCAN single point with band energies (4 atoms, 450 k-points, bands at 4 k-points): 4 s on 4 vCPUs (AMD EPYC).", "Our DFT code, r²SCAN DFPT Γ-point phonons, permittivity and Born charges with their ground state (4 atoms, 243 k-points, further k-points of its own for the field's response): 25 s on 4 vCPUs (Intel Xeon Platinum 8259CL).", "pydefect, finite-size charge corrections, 33 runs: 2 to 3 s each on 4 vCPUs, summing to 72 s.", "Its runs, timed or not, include those on the perfect crystal, and any on an element, but not those behind its hull of competing phases."]}}